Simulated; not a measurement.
{"formula": "Ca3Cu2Al7", "space_group": "R-3m", "property": "optical response and colour of a metal", "method": {"name": "r²SCAN", "program": "dft", "known_error": "In our tests on 21 metals, its reflectance near 633 nm missed the measured one by 4 percentage points in the median, but by 19 to 28 in copper, TiN and AuAl₂, and in an earlier test by 38 in VN."}, "notes": ["The spectrum is that of independent particles, without local fields or spin–orbit coupling. The free electrons' damping isn't calculated, but taken as 0.1 eV. The transitions between bands are smeared by 0.1 eV, and their lifetimes, which would smooth peaks and dips, are left out.", "A reflectance is a flat surface's at normal incidence, and the colour is that of its mirror reflection in daylight. They and ε are means over polarisations. The film is free-standing and has that mean ε, and the sunlight is AM1.5G. The sphere is far smaller than the wavelength, and a value for a range is a mean over photon energy.", "The lowest plasmon is taken as the first energy at which ε₁ rises through zero with an ε₂ under 2, or under 5 if that zero is sharp. The strongest peak of energy loss can lie far higher. Over 8 eV ε₁ often grazes zero, so the plasmon can be many eV wide, and another zero could have counted. Its energy hasn't been tested against measurement."], "values": {"unscreened_plasma_energy_of_free_electrons_eV": 4.72, "least_unscreened_plasma_energy_over_polarisations_eV": 3.55, "polarisation_of_plasmon_and_onset": "across c", "lowest_plasmon_eV": 13.68, "interband_onset_eV": null, "reflectance_percent": {"450 nm": 60, "550 nm": 60, "633 nm": 61, "650 nm": 62}, "permittivity_at_633_nm": {"ε1": -6.8, "ε2": 21}, "interband_ε2": {"0.5 eV": 85, "0.75 eV": 46, "1 eV": 33, "1.25 eV": 29, "1.5 eV": 24, "2 eV": 21, "3 eV": 13, "5 eV": 4.9}, "plasmonic_quality_−ε1/ε2_at_633_nm": 0.32, "colour_CIELAB": {"L*": 82, "a*": 0, "b*": 1, "C*": 1}, "sunlight_absorbed_by_an_opaque_piece_percent": 35, "daylight_through_a_10_nm_film_percent": 21, "width_of_hyperbolic_range_eV": 0.0, "absorption_of_a_small_sphere_in_water_um2_per_um3": {"400 to 700 nm": 15, "700 to 1350 nm": 4.9}, "mean_interband_ε2_from_800_to_2500_nm": 39}, "structure": {"cell": {"a": 5.55, "c": 25.704}, "sites": [["Ca", "3a", 0, 0, 0], ["Ca", "6c", 0, 0, 0.1432], ["Cu", "6c", 0, 0, 0.3349], ["Al", "3b", 0, 0, 0.5], ["Al", "18h", 0.1649, 0.8351, 0.2567]], "relaxed_in": "r²SCAN", "starting_structure": "a calculated one from the Materials Project"}, "ground_state": {"method": "r²SCAN", "program": "dft", "energy_above_hull_meV_per_atom": 4, "magnetic_order": "none"}, "notes_on_the_results": {"notes": ["The free electrons' plasma energy is 4.72 eV (5.2 across c and 3.5 along c). The plasmon is given for light polarised across c, where the crystal conducts best. With the transitions between bands, the lowest plasmon lies at 13.68 eV, where that polarisation's ε₁ rises through zero and ε₂, with the free electrons' part, is 0.27.", "For light polarised across c, the ε₂ of the transitions between bands is already over 1 at 0.3 eV, the lowest energy that is looked at, so no onset is given. A clear window, in which it stays under 1 just above the plasmon, is looked for only where the plasmon lies under 5 eV.", "At 633 nm, depending on the polarisation, it reflects 59% across c and 66% along c, a contrast of 7 points.", "The absorption of a small sphere of it in water has no strong, clear peak between 0.5 and 5 eV, but rises to 103 μm² per μm³ by 5 eV. The sphere's plasmon needs ε₁ near −3.5 and a small ε₂."]}, "run_times": {"this_property": ["r²SCAN single point with independent-particle optics (12 atoms, 256 k-points, 82 empty bands): 23 min on 4 vCPUs (AMD EPYC)."]}}